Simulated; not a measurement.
{"formula": "ScCoIrB2", "space_group": "I-4m2", "property": "relaxed structure and formation energy", "method": {"name": "r²SCAN", "program": "dft", "known_error": "On alloys and other crystals with few anions or none in our tests, it missed measured formation enthalpies by 0.05 eV per atom and volumes by 1.5% on average. Its competing phases and elements may have used any of our builds. Put on one zero, their energies agreed within 0.13 meV per atom in nine of ten, but about one magnetic run in fifty ended in another state."}, "notes": ["A learned potential took the relaxation's first steps, and DFT finished it. No distortion of lower symmetry was looked for, except any that an order of spins or orbitals brings, so the crystal may be unstable against one.", "The values with spin–orbit coupling rest on a further run, with no atom moved. All the others leave it out.", "The hull is built from a list of measured and predicted phases of these elements, in the same method. Most of those were relaxed by a learned potential and then loosely by DFT, which in a few left the potential's cell as it was.", "In our tests the cohesive energies of 22 transition metals missed by 0.4 eV per atom on average, and a compound carries its elements' errors in proportion.", "The states at the Fermi level are averaged over about 0.1 eV.", "Our list of phases has no other structure of this formula, so none was compared.", "r²SCAN puts the magnetic metals Cr, Fe and Co too low in energy beside many of their compounds, so one that has been made can seem unstable, most of all where that element is among its competing phases. In our tests, the formation energies of CoSb, Co₂P, Zr₂Co, HfCo₂, FeGe, FeSi and Cr₃Si lay about 0.1 to 0.2 eV per atom above measured ones, but those of Pt's alloys with Cr or Fe (CrPt₃, FePt, FePt₃ and Fe₃Pt) lay about as far below."], "structure": {"cell": {"a": 3.624, "c": 8.56}, "sites": [["Sc", "2a", 0, 0, 0], ["Co", "2c", 0, 0.5, 0.25], ["Ir", "2d", 0, 0.5, 0.75], ["B", "4e", 0, 0, 0.3823]], "relaxed_in": "r²SCAN", "before_relaxation": {"source": "a calculated one from the Open Quantum Materials Database", "space_group": "I-4m2", "cell": {"a": 3.633, "c": 8.575}, "sites": [["Sc", "2a", 0, 0, 0], ["Co", "2c", 0, 0.5, 0.25], ["Ir", "2d", 0, 0.5, 0.75], ["B", "4e", 0, 0, 0.3853]]}}, "values": {"formation_energy_eV_per_atom": -0.663, "energy_above_hull_meV_per_atom": 40, "cohesive_energy_eV_per_atom": 6.31, "band_gap_eV": 0.0, "states_at_fermi_level_per_eV_per_atom": 0.37, "unenhanced_sommerfeld_coefficient_mJ_per_K2_per_mol_of_atoms": 0.87, "density_g_per_cm3": 9.39, "volume_Å3_per_atom": 11.24, "magnetic_order": "none", "formation_energy_with_spin_orbit_eV_per_atom": -0.661, "band_gap_with_spin_orbit_eV": 0.0, "states_at_fermi_level_with_spin_orbit_per_eV_per_atom": 0.39, "dimensions_of_bonding": 3, "is_polar": false, "nearest_neighbours_Å": {"B–B": 2.01, "Co–B": 2.14, "Ir–B": 2.14, "Sc–B": 2.75}, "neighbours": {"Sc": "8 B at 2.75 Å, 4 Co at 2.80 Å, 4 Ir at 2.80 Å and 4 Sc at 3.62 Å [2 more B at 3.27 Å]", "Co": "4 B at 2.14 Å, 4 Ir at 2.56 Å and 4 Sc at 2.80 Å [CoB₄ tetrahedron, angles 106 to 116°]", "Ir": "4 B at 2.14 Å, 4 Co at 2.56 Å and 4 Sc at 2.80 Å [IrB₄ tetrahedron, angles 106 to 116°]", "B": "1 B at 2.01 Å, 2 Co at 2.14 Å, 2 Ir at 2.14 Å and 4 Sc at 2.75 Å"}, "shortest_distances_of_other_pairs_Å": {"Co–Co": 3.62, "Ir–Ir": 3.62}, "lowest_mixture_of_other_formulas": [{"formula": "ScIrB2", "space_group": "Pnma", "share_of_atoms": 0.8, "formation_energy_eV_per_atom": -0.879, "structure_is_from": "our own calculations"}, {"formula": "Co", "share_of_atoms": 0.2}], "energy_above_that_mixture_meV_per_atom": 40}, "notes_on_the_results": {"notes": ["The formation energy is relative to hcp Sc (ferromagnetic in r²SCAN, unlike the real metal; the moments lower that metal by about 40 meV per Sc atom), ferromagnetic fcc Co (lower in r²SCAN than its usual form), fcc Ir and α-rhombohedral B.", "No lower state came from starting with parallel or opposed spins."]}, "run_times": {"relaxation_and_ground_state": ["The learned potential PET-OMat, first guess at the structure, which DFT may not use (5 atoms): 7 s on 4 vCPUs (Intel Xeon).", "r²SCAN single point, 8 runs: from 5 s (5 atoms, 576 k-points, light settings) to 18 s (10 atoms, 288 k-points, spin-polarised, light settings) on 4 vCPUs (AMD EPYC), summing to 81 s.", "r²SCAN single point (10 atoms, 288 k-points, spin-polarised, light settings): 13 s on 16 vCPUs (AMD EPYC).", "r²SCAN relaxation (5 atoms, 600 k-points, 5 steps): 13 s on 4 vCPUs (AMD EPYC).", "r²SCAN single point with band energies (5 atoms, 864 k-points, bands at 336 k-points): 19 s on 4 vCPUs (AMD EPYC).", "r²SCAN single point with density of states (5 atoms, 432 k-points, 3,456-point k-mesh for the density of states): 15 s on 4 vCPUs (AMD EPYC).", "r²SCAN+SOC single point with density of states (5 atoms, 432 k-points, 3,456-point k-mesh for the density of states): 15 s on 16 vCPUs (AMD EPYC).", "Together these used 16 vCPU-minutes."]}}